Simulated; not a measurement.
{"formula": "Mg5TiIr6", "space_group": "Immm", "property": "relaxed structure and formation energy", "method": {"name": "r²SCAN", "program": "our DFT code", "known_error": "On alloys and other crystals with few anions or none in our tests, it missed measured formation enthalpies by 0.05 eV per atom and volumes by 1.5% on average. Its competing phases and elements may have used any of our builds. Put on one zero, their energies agreed within 0.13 meV per atom in nine of ten, but about one magnetic run in fifty ended in another state."}, "notes": ["A learned potential took the relaxation's first steps, and DFT finished it. No distortion of lower symmetry was looked for, except any that an order of spins or orbitals brings, so the crystal may be unstable against one.", "The values with spin–orbit coupling rest on a further run, with no atom moved. All the others leave it out. In our tests on six compounds, our DFT code and VASP differed by 0.01 eV per atom on average in the coupling's effect on the formation energy.", "The hull is built from a list of measured and predicted phases of these elements, in the same method. Most of those were relaxed by a learned potential and then loosely by DFT, which in a few left the potential's cell as it was.", "In our tests the cohesive energies of 22 transition metals missed by 0.4 eV per atom on average, and a compound carries its elements' errors in proportion.", "The states at the Fermi level are averaged over about 0.1 eV.", "A label such as Mg1 counts that element's sites, in the structure's order.", "The formation energy is relative to hcp Mg, ω-Ti (lower in r²SCAN than its usual form) and fcc Ir.", "Our list of phases has no other structure of this formula, so none was compared."], "values": {"formation_energy_eV_per_atom": -0.518, "energy_above_hull_meV_per_atom": 40, "cohesive_energy_eV_per_atom": 5.18, "band_gap_eV": 0.0, "states_at_fermi_level_per_eV_per_atom": 0.34, "unenhanced_sommerfeld_coefficient_mJ_per_K2_per_mol_of_atoms": 0.8, "density_g_per_cm3": 12.46, "volume_Å3_per_atom": 14.69, "magnetic_order": "none", "formation_energy_with_spin_orbit_eV_per_atom": -0.496, "band_gap_with_spin_orbit_eV": 0.0, "states_at_fermi_level_with_spin_orbit_per_eV_per_atom": 0.4, "dimensions_of_bonding": 3, "is_polar": false, "nearest_neighbours_Å": {"Ti–Ir": 2.62, "Mg–Ir": 2.65}, "neighbours": {"Mg1": "8 Ir (4 at 2.65 and 4 at 2.70 Å), 4 Mg at 3.08 Å and 2 Ti at 3.10 Å", "Mg2": "8 Ir (4 at 2.66, 2 at 2.68 and 2 at 2.69 Å), 4 Mg (2 at 3.05 and 2 at 3.10 Å) and 2 Ti at 3.11 Å", "Mg3": "8 Ir at 2.69 Å and 6 Mg (2 at 3.05, 2 at 3.08 and 2 at 3.10 Å)", "Ti": "8 Ir (4 at 2.62 and 4 at 2.65 Å) and 6 Mg (2 at 3.10 and 4 at 3.11 Å)", "Ir1": "2 Ti at 2.65 Å, 6 Mg (2 at 2.68, 2 at 2.69 and 2 at 2.70 Å) and 5 Ir (1 at 3.01 and 4 at 3.05 Å)", "Ir2": "1 Ti at 2.62 Å, 7 Mg (1 at 2.65, 2 at 2.66 and 4 at 2.69 Å) and 6 Ir (3 at 3.05 and 3 at 3.14 Å)"}, "lowest_mixture_of_other_formulas": [{"formula": "MgIr", "space_group": "Cmce", "share_of_atoms": 0.5, "formation_energy_eV_per_atom": -0.401, "structure_is_from": "the Materials Project"}, {"formula": "Mg2TiIr3", "space_group": "Cmmm", "share_of_atoms": 0.5, "formation_energy_eV_per_atom": -0.715, "structure_is_from": "Alexandria"}], "energy_above_that_mixture_meV_per_atom": 40}, "structure": {"cell": {"a": 4.359, "b": 6.19, "c": 13.064}, "sites": [["Mg", "2a", 0, 0, 0], ["Mg", "4i", 0, 0, 0.3302], ["Mg", "4j", 0.5, 0, 0.1664], ["Ti", "2d", 0.5, 0, 0.5], ["Ir", "4h", 0, 0.243, 0.5], ["Ir", "8l", 0, 0.254, 0.1635]], "relaxed_in": "r²SCAN", "before_relaxation": {"source": "a calculated one from the Alexandria database", "space_group": "Immm", "cell": {"a": 4.378, "b": 6.296, "c": 13.13}, "sites": [["Mg", "2a", 0, 0, 0], ["Mg", "4i", 0, 0, 0.3296], ["Mg", "4j", 0.5, 0, 0.1666], ["Ti", "2d", 0.5, 0, 0.5], ["Ir", "4h", 0, 0.2423, 0.5], ["Ir", "8l", 0, 0.2542, 0.1628]]}}, "notes_on_the_results": {"notes": ["No lower state came from starting with parallel spins."]}, "run_times": {"relaxation_and_ground_state": ["The learned potential PET-MAD, first guess at the structure, which DFT may not use (12 atoms): 9 s on 4 vCPUs (AMD EPYC).", "Our DFT code, r²SCAN single point, 5 runs (12 atoms): from 7 s (200 k-points, light settings) to 18 s (480 k-points) on 4 vCPUs (AMD EPYC), summing to 61 s.", "Our DFT code, r²SCAN relaxation, 2 runs (12 atoms): 10 s (192 k-points, 5 steps) and 17 s (480 k-points, 4 steps) on 16 vCPUs (AMD EPYC).", "Our DFT code, r²SCAN single point with band energies (12 atoms, 243 k-points, bands at 220 k-points): 12 s on 16 vCPUs (AMD EPYC).", "Our DFT code, r²SCAN single point with density of states (12 atoms, 135 k-points, 1,080-point k-mesh for the density of states): 10 s on 16 vCPUs (AMD EPYC).", "Our DFT code, r²SCAN+SOC single point with density of states (12 atoms, 135 k-points, 1,080-point k-mesh for the density of states): 36 s on 16 vCPUs (AMD EPYC).", "Together these used 27 vCPU-minutes."]}}